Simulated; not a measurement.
{"formula": "Ba4N12Te", "space_group": "R-3", "property": "plasma frequency and Fermi velocity", "method": {"name": "r²SCAN", "program": "The DFT code and BoltzTraP2 26.3.1", "known_error": "In our tests on 28 metals, its plasma frequencies missed the measured ones by 13% in the median and were mostly too high, most of all in the magnets Fe and FeSn, at 1.7 and 2.6 times the measured."}, "notes": ["BoltzTraP2 interpolated the bands from 2238 irreducible k-points. The sums over the Fermi surface are at 300 K, without spin–orbit coupling. The plasma frequency is Drude's, unscreened. All electrons are taken to have one mean free path λ, which isn't calculated. Correlations that make electrons heavier are left out."], "values": {"plasma_frequency_eV": 1.2, "rms_fermi_velocity_1e5_m_per_s": 1.6, "resistivity_times_mean_free_path_1e-16_ohm_m2": 61.1, "lowest_plasma_frequency_eV": 1.07, "highest_plasma_frequency_eV": 1.42, "resistivity_times_mean_free_path_along_best_axis_1e-16_ohm_m2": 43.1, "resistivity_times_mean_free_path_along_worst_axis_1e-16_ohm_m2": 77.2}, "structure": {"cell": {"a": 11.637, "c": 8.675}, "sites": [["Ba", "3a", 0, 0, 0], ["Ba", "9e", 0.5, 0, 0], ["N", "18f", 0.0305, 0.2575, 0.912], ["N", "18f", 0.0497, 0.4502, 0.7043], ["Te", "3b", 0, 0, 0.5]], "relaxed_in": "r²SCAN", "starting_structure": "a calculated one from the Alexandria database"}, "ground_state": {"method": "r²SCAN", "program": "dft", "energy_above_hull_meV_per_atom": 82, "magnetic_order": "none"}, "notes_on_the_results": {"notes": ["The plasma frequency is 1.07 eV in the ab plane and 1.42 along c, with a root mean square of 1.20. On their own k-mesh, these sums have 0.43 states per eV and atom at the Fermi level.", "The resistivity times λ is 77.2 × 10⁻¹⁶ Ω m² in the ab plane and 43.1 along c, with a harmonic mean of 61.1."]}, "run_times": {"this_property": ["r²SCAN single point with band energies, 9 runs (17 atoms, 162 k-points): from 8 s (bands at 40 k-points) to 85 s (bands at 2,238 k-points) on 16 vCPUs (AMD EPYC), summing to 4.7 min.", "BoltzTraP2, band interpolation and Boltzmann transport, 5 runs (17 atoms, 6 bands): from 2 s (40 irreducible k-points) to 25 s (2,238 irreducible k-points) on 4 vCPUs (AMD EPYC), summing to 36 s.", "Together these used 77 vCPU-minutes."]}}